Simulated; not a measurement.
{"formula": "HoTaO4", "space_group": "P2/c", "property": "effective masses", "method": {"name": "r²SCAN without spin–orbit coupling or phonons, as the bare bands' conductivity masses, averaged over each edge's carriers at 300 K", "program": "Our DFT code and BoltzTraP2 26.3.1", "known_error": "We have no test with 4f electrons in the core, and in our tests against HSE06 with spin–orbit coupling, r²SCAN's mean masses were 8% off for the electrons of 12 semiconductors and 13% off for the holes of nine, which were mostly too light."}, "notes": ["A carrier's mass is the harmonic mean over directions.", "The distance to the next band is the least at one k-point, among the states within 0.1 eV of the edge.", "Spin–orbit coupling on its heavy atoms can change the masses markedly.", "Real 4f levels, which are left out, can lie within the gap, and then take the place of a band edge.", "Coordinates of k are in the reciprocal axes of the conventional cell.", "The remaining notes are on the crystal's structure and ground state.", "Ho is calculated as trivalent, with its 4f electrons held in the core, so their moment and levels are left out. Its PAW file is pslibrary's, regenerated with an added f projector that was set by agreement with VASP.", "The gap in r²SCAN is usually too narrow, but the 4f levels that are left out, above all Pr's and Tb's, can really lie inside a wide gap, and make the real one narrower still.", "The ground state's values with spin–orbit coupling are our DFT code's without it, plus the changes that VASP finds in r²SCAN, since our DFT code can't add it with our PAW files that hold 4f electrons in the core."], "structure": {"cell": {"a": 5.092, "b": 5.421, "c": 5.284, "beta": 96.42}, "sites": [["Ho", "2e", 0, 0.2347, 0.25], ["Ta", "2f", 0.5, 0.6968, 0.25], ["O", "4g", 0.2502, 0.0811, 0.5975], ["O", "4g", 0.2663, 0.4378, 0.9907]], "relaxed_in": "r²SCAN", "starting_structure": "a calculated one from the Materials Project"}, "values": {"electron_mass_mₑ": 1.9, "electron_masses_by_direction_mₑ": {"at 36° from c": 1.3, "at 36° from the normal to the bc plane": 2.5, "along b": 2.7}, "electron_density_of_states_mass_mₑ": 3.1, "effective_density_of_conduction_states_at_300_K_per_cm3": 1.4e+20, "conduction_bottom_at": "near k = (0.34, 0.5, 0.35)", "distance_to_the_next_conduction_band_eV": 0.12, "hole_mass_mₑ": 2.3, "hole_masses_by_direction_mₑ": {"at 36° from c": 1.3, "along b": 3.2, "at 36° from the normal to the bc plane": 4.1}, "hole_density_of_states_mass_mₑ": 2.3, "effective_density_of_valence_states_at_300_K_per_cm3": 8.9e+19, "valence_top_at": "Γ", "distance_to_the_next_valence_band_eV": 0.1}, "ground_state": {"method": "r²SCAN", "program": "our DFT code", "energy_above_hull_meV_per_atom": 0, "magnetic_order_without_4f_moments": "none"}, "run_times": {"this_property": ["Our DFT code, r²SCAN single point with band energies, 2 runs (12 atoms, 72 k-points): 8 s (bands at 1 k-point) and 12 s (bands at 111 k-points) on 4 vCPUs (AMD EPYC).", "Our DFT code, r²SCAN single point with band energies, 4 runs (12 atoms, 72 k-points): from 8 s (bands at 290 k-points) to 10 s (bands at 320 k-points) on 16 vCPUs, summing to 35 s.", "BoltzTraP2, band interpolation and Boltzmann transport (12 atoms, 6 bands, 621 irreducible k-points): 8 s on 4 vCPUs (Intel Xeon).", "Together these used 11 vCPU-minutes."]}}